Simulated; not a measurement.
{"formula": "Sr2SnBiN", "space_group": "P4/mmm", "property": "optical response and colour of a metal", "method": {"name": "r²SCAN+rVV10", "program": "dft", "known_error": "In our tests on 21 metals, its reflectance near 633 nm missed the measured one by 4 percentage points in the median, but by 19 to 28 in copper, TiN and AuAl₂, and in an earlier test by 38 in VN."}, "notes": ["The spectrum is that of independent particles, without local fields or spin–orbit coupling. The free electrons' damping isn't calculated, but taken as 0.1 eV. The transitions between bands are smeared by 0.1 eV, and their lifetimes, which would smooth peaks and dips, are left out.", "A reflectance is a flat surface's at normal incidence, and the colour is that of its mirror reflection in daylight. They and ε are means over polarisations. The film is free-standing and has that mean ε, and the sunlight is AM1.5G. The sphere is far smaller than the wavelength, and a value for a range is a mean over photon energy.", "The lowest plasmon is taken as the first energy at which ε₁ rises through zero with an ε₂ under 2, or under 5 if that zero is sharp. The strongest peak of energy loss can lie far higher. Over 8 eV ε₁ often grazes zero, so the plasmon can be many eV wide, and another zero could have counted. Its energy hasn't been tested against measurement."], "structure": {"cell": {"a": 5.283, "c": 4.638}, "sites": [["Sr", "2e", 0, 0.5, 0.5], ["Sn", "1a", 0, 0, 0], ["Bi", "1c", 0.5, 0.5, 0], ["N", "1b", 0, 0, 0.5]], "relaxed_in": "r²SCAN+rVV10", "starting_structure": "a calculated one from the Alexandria database"}, "values": {"unscreened_plasma_energy_of_free_electrons_eV": 3.7, "least_unscreened_plasma_energy_over_polarisations_eV": 3.64, "polarisation_of_plasmon_and_onset": "none, as they are those of the mean ε", "lowest_plasmon_eV": 8.98, "interband_onset_eV": null, "reflectance_percent": {"450 nm": 48, "550 nm": 50, "633 nm": 57, "650 nm": 58}, "permittivity_at_633_nm": {"ε1": -5.7, "ε2": 14}, "interband_ε2": {"0.5 eV": 30, "0.75 eV": 35, "1 eV": 29, "1.25 eV": 22, "1.5 eV": 17, "2 eV": 13, "3 eV": 6.9, "5 eV": 6.1}, "plasmonic_quality_−ε1/ε2_at_633_nm": 0.41, "colour_CIELAB": {"L*": 77, "a*": 4, "b*": 4, "C*": 6}, "sunlight_absorbed_by_an_opaque_piece_percent": 45, "daylight_through_a_10_nm_film_percent": 38, "width_of_hyperbolic_range_eV": 0.0, "absorption_of_a_small_sphere_in_water_um2_per_um3": {"400 to 700 nm": 27, "700 to 1350 nm": 6.8}, "mean_interband_ε2_from_800_to_2500_nm": 27}, "ground_state": {"method": "r²SCAN+rVV10", "program": "dft", "energy_above_hull_meV_per_atom": 99, "magnetic_order": "none"}, "notes_on_the_results": {"notes": ["The free electrons' plasma energy is 3.70 eV (3.6 across c and 3.8 along c). The mean ε₁ first rises through zero at 3.87 eV, but with an ε₂ of 5.2 that is too damped to count as a plasmon. The lowest zero that is sharp, or has little loss, is the plasmon at 8.98 eV.", "Up to 8 eV, the mean ε₂ of the transitions between bands has local peaks of 36 at 0.7 eV and 7.2 at 4.7 eV. It is already over 1 at 0.3 eV, the lowest energy that is looked at, so no onset is given. A clear window, in which it stays under 1 just above the plasmon, is looked for only where the plasmon lies under 5 eV.", "At 633 nm, depending on the polarisation, it reflects 60% across c and 53% along c, a contrast of 7 points.", "Between 0.5 and 5 eV, a small sphere of it in water absorbs with its most prominent peak at 3.76 eV, where its cross-section for each volume is 61 μm² per μm³ and ε is −1.1 + 4.1i for the polarisation that absorbs most. The sphere's plasmon needs ε₁ near −3.5 and a small ε₂.", "From 2.25 eV to 3.70 eV, ε₁ is negative for one polarisation and positive for another, and that is the widest of several such stretches. But to count as hyperbolic it has to be larger in size than ε₂ in both, and no such range is 0.05 eV wide. Within that stretch it comes nearest at 3.00 eV, where ε is −2.6 + 5.6i across c and 1.7 + 9.8i along c."]}, "run_times": {"this_property": ["r²SCAN+rVV10 single point with independent-particle optics (5 atoms, 432 k-points, 75 bands, k·p interpolation between the k-points): 57 s on 4 vCPUs (Intel Xeon)."]}}